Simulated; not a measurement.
{"property": "capture of carriers at a defect's level", "host": "α-Al₂O₃", "formula": "Al2O3", "space_group": "R-3c", "defect": "C on a site of Al next to N on a site of O", "symbol": "C_Al–N_O", "level": "(-2/-3)", "method": "Every value is calculated by DFT, and not measured, in our plane-wave PAW DFT code. Each is under its method's name: the screened hybrid HSE06; DD-r²SCAN, which is r²SCAN with a share of 1/ε∞ = 0.322 of unscreened exact exchange; the middle-range hybrid HISS; or plain r²SCAN, whose gap is too narrow. The cell has 190 sites, on r²SCAN's lattice, with one mean-value k-point and smooth cutoffs centred on 510 eV (HSE06 and HISS) and 540 eV (DD-r²SCAN and r²SCAN). Each charge's start came from a search of many sites, shapes and spins in r²SCAN and HSE06, on an earlier build. HSE06 relaxed those starts. To find two states that a downhill path joins, one charge's structure is then given the other charge and relaxed. Each method relaxed both states at those spins, and followed each along the line through the minima, with closed shells kept unpolarised. Lower electronic states were searched for at both minima's structures, and not at the other points. The points take a looser SCF tolerance than the default, which moved a test's energy by under 0.2 meV. Where the carrier leaves its orbital on the defect, the difference of the two curves is extended as a straight line. Levels have Kumagai and Oba's correction (Phys. Rev. B 89, 195205), and count from that method's own band edges. The ions beyond the cell are added, as a second vibration that a point charge displaces, to the relaxation energies, Huang–Rhys factors, light, barriers and cross-sections. Cross-sections follow Alkauskas, Yan and Van de Walle (Phys. Rev. B 90, 075202), on each method's anharmonic curves. All take HSE06's electron–phonon coupling with the bands within 26 meV of the edge, uncorrected for the cell's charge, and a point charge's Sommerfeld factor at HSE06's harmonic mean mass. That analysis is by our own code. There is no spin–orbit coupling, dispersion term, vibrational entropy or narrowing of the gap by vibrations.", "lab_check": {"result": "This kind missed most of the marks that were set before it was compared with measurements. Only its levels passed. The figures are HSE06's, mostly for Si, Ge and GaN, and no gate oxide or silicon nitride was checked.", "levels": "Passed in HSE06 and DD-r²SCAN, and missed in the other two. 55 of 57 were found, and missed by 0.13 eV on average (10% of the gap), and by up to 0.67. DD-r²SCAN's missed by 0.13, HISS's by 0.18 and r²SCAN's by 0.28. Differences within a host missed by 0.14 eV, which is 90% of their mean size, though those over 0.2 eV had the right sign in 93% of pairs. The only three in oxides (Ga₂O₃ and ZnO) were all about 0.4 eV too shallow (34 to 71% of their depth). HSE06's gaps of GaN and AlN are 8% too narrow, and the other hybrids' 5 to 16% too wide. Oxides' gaps may be further off.", "relaxation_energies": "Missed. 20 were too large by 0.17 eV on average (53% of the measured mean), as an offset and not a factor, and the other hybrids' were larger still. In GaN about 0.07 eV of that comes from how the measured ones are defined. Changes within a host were good to 28%, and those over 0.1 eV had the right sign in 96% of pairs. Ten phonon energies were 37% too low, largely as they leave out the ions beyond the cell.", "light": "Missed. All 16 energies were too low, by 0.45 eV on average (17%; DD-r²SCAN's missed by 12% and HISS's by 11%) and by up to 1.3 in ZnO, though changes over 0.2 eV within a host all had the right sign. Ten widths in GaN were within 11% on average, but their order was unreliable.", "cross_sections": "Missed badly. 30 of 44 got a value. The 16 that release under three times their relaxation energy were off by a median factor of 10, and by up to 10⁵. The other 14 were off by a median factor of about 6,000, and by up to 10¹⁰ or more, nearly all too low, as were all 7 at attractive centres.", "barriers": "Missed. The cross-sections' own had a value for only 11, which missed by 0.02 eV on average, or as much as their size. Of the 16 classical barriers on the curves, 8 were under 0.1 eV, and the rest were 0.12 to 2.3 eV. So a high barrier or a small cross-section here doesn't show that the real capture is slow."}, "known_error": "A random sample, of 69 levels of 25 defects, was repeated in HSE06 in a cell about twice as large, at one k-point. In gaps over 2 eV the levels moved by 0.3% of the gap on average, the relaxation energies by 1.5% of their mean and the barriers by 5% of theirs. In narrower gaps those were 1.3%, 7% and 27%, the last mostly in a few cases. Cross-sections typically moved under twofold, but at worst by over 10⁵ (in Ge). By the later, fuller set of those repeats, about one in nine distances between the minima, and one in seven Huang–Rhys factors, moved by 10% or more. Searching 26 crossings in all coordinates changed their barriers by about 20% of their mean, and lowered 5 by over 0.1 eV. In a small cell, VASP's HSE06 repeated 172 sums of the two relaxation energies to 0.3% of their mean in the wider gaps, and to 0.5% in the narrower. In one more it ended in another electronic state, and was 55% higher. A barrier that rests on an extended curve is rough. Searching 61 defects again, with three times the random moves, found a lower state at 7 of their 183 stable charges (4%).", "definitions": "Q is the mass-weighted distance along the straight line from the higher charge's minimum (x = 0) to the lower's (x = 1). A charge's relaxation energy is its energy at the other's structure above its own minimum. Its phonon energy is from the cell's curvature along Q about that minimum, and its Huang–Rhys factor counts the phonons in its relaxation. A barrier on the curves is the least classical energy at which the two states meet, with the carrier at its band's edge. Tunnelling or a crossing off the line can make a real activation energy far lower, and a repulsive centre's field adds to it. Marcus's is (released − λ)²/4λ, for the mean relaxation energy λ, where the two are within twofold. A capture is inverted if it releases more than the final charge's relaxation energy. Light's energies are vertical ones, between the level and that band's edge. They're given where they lie in the gap and both charges keep the carrier on the defect, and don't show that it glows. A width is at half height, for a Gaussian. It takes one vibration along the line for all those in the cell, and so is narrower than they would give wherever soft and stiff ones both take part. A cross-section is for direct capture by many phonons alone, into one final structure, and is the coefficient over √(3kT/m), with the density-of-states mass. It leaves out capture through excited or hydrogen-like states, other vibrations, Auger capture and light, so a real one can be far larger. The carrier is taken to be in its band, though many oxides trap holes by themselves. A host's atom between the sites, with an empty site beside it, has sometimes just swung aside by about 1 Å, with its bonds whole. A small v is a vacancy.", "notes_with_values_in_HSE06_unless_they_name_another_method": ["Some of these results are doubtful; see the notes after them."], "band_gap_eV": {"HSE06": 8.11, "DD-r²SCAN": 10.15, "HISS": 9.45, "r²SCAN": 7.15}, "level_above_valence_band_eV": {"HSE06": 7.09, "DD-r²SCAN": 8.06, "HISS": 7.69, "r²SCAN": 6.29}, "distance_between_the_minima_u½Å": {"HSE06": 2.68, "DD-r²SCAN": 4.33, "HISS": 3.97, "r²SCAN": 2.78}, "longest_move_of_an_atom_Å": {"HSE06": 0.43, "DD-r²SCAN": 0.75, "HISS": 0.69, "r²SCAN": 0.45}, "part_of_each_relaxation_energy_from_ions_beyond_the_cell_eV": 0.39, "states": [{"charge": -2, "net_spin_μB": 0, "structure_in_HSE06": "One C lies between the sites, with 1 N at 1.21 Å, 5 O at 2.22 to 2.76 Å and 4 Al at 2.44 to 2.84 Å. One N lies on a 4-fold site of O, with 1 C at 1.21 Å, 3 Al at 2.00 to 2.15 Å and 2 O at 2.59 Å. A 6-fold site of Al is empty, 1.44 Å from the C and 1.77 Å from the N. Those two atoms are 1.21 Å apart.", "relaxation_energy_eV": {"HSE06": 1.92, "DD-r²SCAN": 2.55, "HISS": 2.45, "r²SCAN": 1.89}, "phonon_energy_meV": {"HSE06": 46, "DD-r²SCAN": 44, "HISS": 44, "r²SCAN": 44}, "Huang_Rhys_factor": {"HSE06": 37.0, "DD-r²SCAN": 53.0, "HISS": 50.0, "r²SCAN": 37.0}}, {"charge": -3, "net_spin_μB": 1, "structure_in_HSE06": "One C lies between the sites, with 1 N at 1.29 Å, 3 Al at 2.04 to 2.50 Å and 4 O at 2.21 to 2.47 Å. One N lies on a 4-fold site of O, with 1 C at 1.29 Å and 3 Al at 1.90 to 2.03 Å. A 6-fold site of Al is empty, 1.42 Å from the C and 1.90 Å from the N. Those two atoms are 1.29 Å apart.", "relaxation_energy_eV": {"HSE06": 1.82, "DD-r²SCAN": 1.97, "HISS": 1.97, "r²SCAN": 1.76}, "phonon_energy_meV": {"HSE06": 45, "DD-r²SCAN": 39, "HISS": 40, "r²SCAN": 42}, "Huang_Rhys_factor": {"HSE06": 35.0, "DD-r²SCAN": 44.0, "HISS": 43.0, "r²SCAN": 36.0}}], "electron_capture": {"reaction": "C_Al–N_O(-2) + e⁻ → C_Al–N_O(-3)", "centre": "repulsive", "energy_released_eV": {"HSE06": 1.02, "DD-r²SCAN": 2.09, "HISS": 1.76, "r²SCAN": 0.86}, "barrier_on_the_curves_eV": {"DD-r²SCAN": 0.0, "HISS": 0.01}, "Marcus's_barrier_eV": {"HSE06": 0.1, "DD-r²SCAN": 0.0, "HISS": 0.02, "r²SCAN": 0.13}, "emitted_light_eV": {"DD-r²SCAN": 0.13}, "absorbed_light_that_frees_the_carrier_eV": {"HSE06": 2.94, "DD-r²SCAN": 4.64, "HISS": 4.21, "r²SCAN": 2.75}, "direct_multiphonon_cross_section_at_300_K_cm²": {"HSE06": 5.2e-21, "HISS": 2.8e-19, "r²SCAN": 1.7e-21}, "its_range_among_the_hybrids_in_decades": 1.7, "in_HSE06": {"coupling_eV_per_u½Å": 0.0095, "coupling_taken_at": "C_Al–N_O(-3)", "Sommerfeld_factor_at_300_K": 0.00023, "coefficient_at_300_K_cm³_per_s": 9.8e-14, "cross_section_cm²": {"150 K": 2e-22, "450 K": 2.8e-20}, "its_activation_energy_near_300_K_eV": 0.12}}, "hole_capture": {"reaction": "C_Al–N_O(-3) + h⁺ → C_Al–N_O(-2)", "centre": "attractive", "energy_released_eV": {"HSE06": 7.09, "DD-r²SCAN": 8.06, "HISS": 7.69, "r²SCAN": 6.29}, "barrier_on_the_curves_eV": {"HSE06": "over 2.5", "DD-r²SCAN": "over 2.5", "HISS": "over 2.5", "r²SCAN": "over 2.5"}, "Marcus's_barrier_eV": {"HSE06": "over 2.5", "DD-r²SCAN": "over 2.5", "HISS": "over 2.5", "r²SCAN": "over 2.5"}, "emitted_light_eV": {"HSE06": 5.17, "DD-r²SCAN": 5.51, "HISS": 5.24, "r²SCAN": 4.4}, "its_width_at_0_K_eV": {"HSE06": 0.74, "DD-r²SCAN": 0.68, "HISS": 0.7, "r²SCAN": 0.73}, "absorbed_light_that_frees_the_carrier_eV": {"DD-r²SCAN": 10.02}, "doubts_on_the_cross_section": "In HSE06 the capture releases over three times its relaxation energy, where one vibration gives far too little, and other routes usually take over. An attractive centre often captures much faster through its hydrogen-like states.", "direct_multiphonon_cross_section_at_300_K_cm²": {"HSE06": "under 1e-24", "HISS": "under 1e-24", "r²SCAN": "under 1e-24"}, "in_HSE06": {"coupling_eV_per_u½Å": 0.017, "coupling_taken_at": "C_Al–N_O(-2)", "Sommerfeld_factor_at_300_K": 46.0}}, "agreement_between_methods": {"the_level_lies": {"in the gap's upper half": "HSE06, DD-r²SCAN, HISS and r²SCAN"}, "the_lower_barrier_on_the_curves_is": {"the electron's": "HSE06, DD-r²SCAN, HISS and r²SCAN"}, "the_electron's_capture_is": {"not inverted": "HSE06, HISS and r²SCAN", "inverted": "DD-r²SCAN"}, "the_hole's_capture_is": {"inverted": "HSE06, DD-r²SCAN, HISS and r²SCAN"}, "range_of_λ_among_the_hybrids_as_percent_of_its_mean": 18}, "atoms_in_HSE06": {"orbital_that_takes_the_carrier": "By Löwdin's projections at x = 0.5 and one k-point, which can make like atoms differ, it has 62% on C1 (mostly p), 13% on N1 (mostly p) and 6% on O1 (mostly p), and 0% on the half of the atoms that is furthest from the defect.", "bonds_and_near_distances_that_change_most_Å_from_-2_to_-3": ["Al4–C1 2.438 → 2.037", "Al4–O9 2.050 → 2.447", "Al4–O10 2.040 → 2.396", "O8–Al4 2.038 → 2.344", "Al3–N1 2.153 → 2.030", "Al1–N1 1.999 → 1.897"], "columns": "atom | place at x = 0, in Å from the defect's middle | move to x = 1, in Å | moments at x = 0 and 1, in μB | Bader charges likewise", "nearest_atoms": ["C1 | 0.08 -0.16 0.64 | 0.04 0.01 -0.02 | 0.00 0.56 | 0.95 0.26", "N1 | -0.42 0.78 0.08 | -0.07 0.10 0.06 | 0.00 0.13 | -1.97 -2.01", "Al1 | -2.17 0.73 1.03 | 0.02 0.02 -0.01 | 0.00 0.03 | 2.58 2.57", "Al2 | 0.39 2.05 -1.27 | -0.03 -0.07 0.03 | 0.00 0.03 | 2.58 2.57", "O1 | 2.20 -0.72 0.16 | 0.14 -0.03 -0.01 | 0.00 0.07 | -1.65 -1.68", "O2 | -0.75 -2.16 0.16 | 0.01 0.03 0.03 | 0.00 0.01 | -1.65 -1.65", "O3 | 1.10 -1.95 -2.16 | 0.00 -0.01 0.00 | 0.00 0.00 | -1.71 -1.71", "O4 | -1.22 -0.62 -2.17 | 0.00 0.01 0.00 | 0.00 0.00 | -1.71 -1.71", "O5 | 1.12 0.74 -2.18 | 0.01 -0.02 0.00 | 0.00 0.00 | -1.71 -1.71", "Al3 | 0.37 2.20 1.49 | -0.05 -0.01 -0.04 | 0.00 0.01 | 2.58 2.58", "O6 | -1.44 -0.54 2.37 | -0.09 -0.02 0.03 | 0.00 0.04 | -1.71 -1.73", "O7 | 1.30 0.85 2.37 | 0.04 0.03 -0.01 | 0.00 0.01 | -1.72 -1.72", "Al4 | 0.32 -0.62 3.02 | -0.05 0.03 -0.42 | 0.00 0.04 | 2.59 2.56", "O8 | -0.40 0.65 4.45 | -0.01 0.02 0.01 | 0.00 0.00 | -1.73 -1.72", "O9 | 1.79 -0.62 4.45 | 0.04 0.00 0.03 | 0.00 0.00 | -1.72 -1.72", "O10 | -0.40 -1.88 4.45 | -0.02 -0.03 0.02 | 0.00 0.00 | -1.72 -1.72"]}, "curves_in_HSE06": {"columns": "x | Q in u½Å | the cell's energy in eV above its own minimum, of C_Al–N_O(-2) | of C_Al–N_O(-3). Brackets mark a point that the curve leaves out, as one charge's electrons are changing their state there or before it, and a dash one that wasn't obtained.", "points": ["-1.04 | -2.78 | 2.632 | –", "-0.79 | -2.13 | 1.430 | –", "-0.55 | -1.46 | 0.628 | –", "-0.29 | -0.78 | 0.166 | (2.235)", "0.00 | 0.00 | 0.000 | 1.427", "0.25 | 0.67 | 0.107 | 0.823", "0.50 | 1.34 | 0.405 | 0.381", "0.75 | 2.01 | 0.877 | 0.101", "1.00 | 2.68 | 1.524 | 0.000", "1.30 | 3.48 | 2.562 | 0.171", "1.55 | 4.16 | 3.717 | 0.636", "1.79 | 4.80 | 5.136 | 1.441", "2.02 | 5.41 | 6.886 | 2.647"]}, "host_crystal": {"primitive_cell_Å": ["-4.7596 0.0000 0.0000", "2.3798 -4.1219 0.0000", "-2.3798 1.3740 4.3321"], "supercell_matrix": [[-2, -3, -1], [0, 2, -1], [3, 0, -1]], "nearest_image_Å": 12.7, "means_over_directions_in_r²SCAN": {"optical_permittivity": 3.1, "static_permittivity": 10.1, "mean_longitudinal_optical_phonon_meV": 108}, "masses_of_one_band_and_valley_in_HSE06": {"electron": {"density_of_states": 0.38, "harmonic_mean": 0.38}, "hole": {"density_of_states": 2.1, "harmonic_mean": 0.9}}}, "notes_on_the_results": {"notes_with_values_in_HSE06_unless_they_name_another_method": ["This C_Al–N_O(-2) lies 0.12 eV above the lowest that was found at that charge, and so is metastable. The level between the two charges' lowest states is at 7.21 eV from the valence band's edge.", "In C_Al–N_O(-2), C has left its site.", "In C_Al–N_O(-3), C has left its site.", "The search for starts, in HSE06 or r²SCAN, met a state a little under its own lowest C_Al–N_O(-3), at this charge or another, in which the host had rearranged further or another defect had formed. That state wasn't taken as a start.", "In DD-r²SCAN an atom ended over 0.25 Å from its start, so the values are for another structure than HSE06's.", "In DD-r²SCAN and HISS an atom moves by over 0.6 Å, so one straight vibration describes the change only roughly."]}, "run_times": ["HSE06 relaxation and search for lower electronic states in our DFT code, 4 runs (190 atoms): 20 to 52 s each on one H100.", "HSE06 in our DFT code: both charges' relaxations, the points of both curves, and the searches for lower electronic states (190 atoms): 147 s on one H100.", "HSE06 relaxation of the perfect supercell, and band edges in the primitive cell, in our DFT code (190 atoms): 22 s on one H200.", "HSE06 electron–phonon couplings with the band edges in our DFT code (190 atoms): 105 s on one H100.", "DD-r²SCAN in our DFT code: both charges' relaxations, the points of both curves, and the searches for lower electronic states (190 atoms): 267 s on one H100.", "DD-r²SCAN relaxation of the perfect supercell, and band edges in the primitive cell, in our DFT code (190 atoms): 14 s on one H200.", "HISS in our DFT code: both charges' relaxations, the points of both curves, and the searches for lower electronic states (190 atoms): 242 s on one H100.", "HISS relaxation of the perfect supercell, and band edges in the primitive cell, in our DFT code (190 atoms): 28 s on one H200.", "r²SCAN in our DFT code: both charges' relaxations, the points of both curves, and the searches for lower electronic states (190 atoms): 737 s on 32 vCPUs (AMD EPYC 9755).", "r²SCAN relaxation of the perfect supercell, and band edges in the primitive cell, in our DFT code (190 atoms): 12 s on 32 vCPUs (AMD EPYC)."]}